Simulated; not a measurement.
{"material": "amorphous Sc₀.₈Ti₀.₂O₁.₆ on monolayer MoTe₂", "family": "amorphous insulators on monolayer channels", "design": {"channel": "MoTe2", "host": "Sc", "guest": "Ti", "share": 0.2, "nitrogen": 0}, "what": "one cell of amorphous Sc₀.₈Ti₀.₂O₁.₆", "formula": "Sc32Ti8O64", "method": "Quenched from the melt with the learned potential PET-MAD, which also gave the vibrations, and relaxed with its cell in r²SCAN (our DFT code). The gap with vibrations is from one snapshot, so its difference from the gap at rest is noisy. A gap is at Γ. It passes over one filled level for every 20 anions, and up to as many empty ones that are spread over fewer than ten atoms. The optical permittivity is from r²SCAN in VASP.", "check_against_measurements": {"summary": "This method failed its check, against 20 barriers for holes by photoemission on MoS₂ and WS₂ of one or more layers. A change of insulator was 1.31 eV off (root mean square), where 0.5 was allowed and predicting no change gives 1.28. The values were 1.0 eV off, and the worst, one each of TiO₂ and ZnO, 2.5 eV. Three changes of channel on silica were 0.95 eV off, against 0.57. Six conduction edges by internal photoemission were from 0.4 eV too low to 1.4 eV too high. These figures are from before hydrogen was tethered to the anions in the melt. The channel's gap, which the barrier for electrons subtracts, is unchecked, as are the density, the permittivity and the bonds.", "properties": {}}, "caveats": ["By our own rule, a cell is partly crystallised if its cations' strongest Bragg peak is over half a perfect crystal's. Glassy ones have 0.15 to 0.4 of it, and some lie between.", "The hybrid's gaps of these glasses can miss those of real films by about 2 eV either way. Silica's is 9.9 eV against a measured 8.9 (Afanas'ev and Stesmans, 2000)."], "quench_ps": 13.8, "partly_crystallised": false, "density_g_cm3": 3.558, "optical_permittivity_zz": 4.372, "gap_ev": {"r2scan": 3.698, "hse06": 4.945, "dielectric_dependent_pbe0": 5.509, "dielectric_dependent_pbe0_with_vibrations": 5.458}, "cations": {"Sc": {"anions_around": 5.781, "median_bond_angstrom": 2.101}, "Ti": {"anions_around": 5.5, "median_bond_angstrom": 1.929}}, "largest_force_left_ev_angstrom": 0.041, "structure_from_learned_potential": {"lattice_angstrom": [[10.987, 0.0, 0.0], [0.0, 10.987, 0.0], [0.0, 0.0, 10.987]], "sites_fractional": [["O", 0.1619, 0.9125, 0.1465], ["Sc", 0.2341, 0.9628, 0.5107], ["Sc", 0.8796, 0.5772, 0.1332], ["Sc", 0.0819, 0.3406, 0.1107], ["O", 0.6001, 0.9564, 0.0558], ["O", 0.7107, 0.357, 0.308], ["O", 0.9101, 0.3992, 0.1354], ["Sc", 0.1692, 0.0705, 0.0317], ["Sc", 0.9074, 0.758, 0.6341], ["Ti", 0.3066, 0.1481, 0.726], ["O", 0.8962, 0.9386, 0.2216], ["O", 0.8263, 0.1262, 0.0379], ["Sc", 0.1116, 0.906, 0.7713], ["Sc", 0.3516, 0.4851, 0.7842], ["O", 0.7997, 0.6907, 0.7681], ["O", 0.2119, 0.8372, 0.3771], ["O", 0.6734, 0.1228, 0.2193], ["O", 0.4018, 0.4422, 0.9555], ["Sc", 0.3444, 0.2601, 0.9753], ["O", 0.4374, 0.8849, 0.8248], ["Sc", 0.8154, 0.7765, 0.3216], ["Sc", 0.2377, 0.3752, 0.5332], ["O", 0.2849, 0.0801, 0.877], ["O", 0.2577, 0.6652, 0.2268], ["O", 0.1123, 0.5107, 0.0471], ["Ti", 0.4102, 0.7478, 0.9151], ["O", 0.6226, 0.0604, 0.4818], ["Ti", 0.4481, 0.8229, 0.6509], ["O", 0.1193, 0.2476, 0.9616], ["Sc", 0.2903, 0.5358, 0.0902], ["O", 0.4569, 0.5262, 0.1954], ["O", 0.09, 0.0678, 0.4552], ["Sc", 0.5703, 0.7856, 0.1451], ["O", 0.9644, 0.1736, 0.7689], ["O", 0.8588, 0.1191, 0.5355], ["O", 0.7629, 0.5398, 0.9632], ["O", 0.4278, 0.6603, 0.7463], ["Sc", 0.1788, 0.662, 0.6236], ["O", 0.0317, 0.6897, 0.5184], ["O", 0.8111, 0.838, 0.4974], ["O", 0.8837, 0.2006, 0.2957], ["Ti", 0.5478, 0.3943, 0.2477], ["Sc", 0.7661, 0.7283, 0.9434], ["O", 0.598, 0.4792, 0.79], ["Ti", 0.7555, 0.9984, 0.1295], ["O", 0.4108, 0.9552, 0.5413], ["Sc", 0.1195, 0.6787, 0.3551], ["O", 0.9808, 0.7097, 0.235], ["O", 0.6673, 0.8843, 0.2771], ["Sc", 0.4991, 0.0961, 0.1503], ["O", 0.1656, 0.0546, 0.6698], ["O", 0.2788, 0.3004, 0.7867], ["Sc", 0.0724, 0.3233, 0.7929], ["O", 0.6219, 0.3677, 0.1004], ["O", 0.1789, 0.5093, 0.7319], ["O", 0.4613, 0.7672, 0.2918], ["O", 0.5616, 0.6891, 0.9699], ["O", 0.3896, 0.8205, 0.0711], ["O", 0.7423, 0.7086, 0.1391], ["Sc", 0.7842, 0.2728, 0.1507], ["O", 0.555, 0.5071, 0.407], ["O", 0.2468, 0.8311, 0.6483], ["O", 0.6031, 0.8636, 0.6439], ["O", 0.0802, 0.2895, 0.6041], ["O", 0.0603, 0.7302, 0.7583], ["Sc", 0.399, 0.6154, 0.3662], ["Sc", 0.2767, 0.2295, 0.2702], ["Sc", 0.55, 0.0397, 0.8657], ["Sc", 0.5432, 0.5561, 0.6203], ["O", 0.9586, 0.4597, 0.8192], ["O", 0.1984, 0.352, 0.3667], ["Sc", 0.0743, 0.5946, 0.8866], ["Ti", 0.7174, 0.4779, 0.4334], ["O", 0.938, 0.9358, 0.6993], ["Sc", 0.5841, 0.4956, 0.9706], ["O", 0.2711, 0.3544, 0.1326], ["Sc", 0.8777, 0.0422, 0.8716], ["O", 0.4654, 0.2554, 0.2843], ["O", 0.653, 0.3043, 0.5221], ["O", 0.9507, 0.6901, 0.9926], ["Sc", 0.7464, 0.9796, 0.609], ["Ti", 0.3016, 0.8497, 0.2226], ["O", 0.1101, 0.1647, 0.1908], ["Sc", 0.002, 0.0752, 0.3006], ["O", 0.2425, 0.5772, 0.4671], ["O", 0.2708, 0.6525, 0.9296], ["O", 0.5103, 0.1739, 0.9795], ["O", 0.4715, 0.7088, 0.5206], ["O", 0.4004, 0.9849, 0.2836], ["O", 0.7997, 0.5869, 0.3424], ["Sc", 0.7385, 0.188, 0.4075], ["O", 0.0503, 0.9598, 0.9361], ["O", 0.7159, 0.0378, 0.7888], ["O", 0.7343, 0.533, 0.5899], ["Sc", 0.5289, 0.9038, 0.4062], ["Sc", 0.9931, 0.8421, 0.086], ["Sc", 0.5105, 0.1975, 0.5538], ["O", 0.4071, 0.4387, 0.6131], ["O", 0.4759, 0.1372, 0.7228], ["O", 0.3243, 0.1293, 0.1094], ["Ti", 0.0116, 0.1376, 0.6043], ["O", 0.8266, 0.8986, 0.9941], ["O", 0.3252, 0.2023, 0.5457], ["Sc", 0.7851, 0.5096, 0.7757]]}, "structure_after_r2scan": {"lattice_angstrom": [[11.067, -0.122, -0.083], [-0.122, 10.956, -0.013], [-0.083, -0.013, 10.954]], "sites_fractional": [["O", 0.168, 0.9067, 0.1388], ["Sc", 0.236, 0.9666, 0.5116], ["Sc", 0.8762, 0.5784, 0.1337], ["Sc", 0.0813, 0.3407, 0.1078], ["O", 0.6002, 0.9573, 0.0536], ["O", 0.7109, 0.3581, 0.3117], ["O", 0.9124, 0.4015, 0.1367], ["Sc", 0.1695, 0.0711, 0.0323], ["Sc", 0.9046, 0.7552, 0.6324], ["Ti", 0.3057, 0.1506, 0.7274], ["O", 0.8971, 0.9413, 0.2232], ["O", 0.8272, 0.1291, 0.0408], ["Sc", 0.1081, 0.9078, 0.7719], ["Sc", 0.3459, 0.4931, 0.7861], ["O", 0.8003, 0.6875, 0.769], ["O", 0.2173, 0.8417, 0.3741], ["O", 0.6747, 0.1233, 0.219], ["O", 0.4032, 0.4448, 0.9556], ["Sc", 0.3449, 0.2616, 0.9751], ["O", 0.4351, 0.8886, 0.8266], ["Sc", 0.8164, 0.7783, 0.3214], ["Sc", 0.2391, 0.3751, 0.5366], ["O", 0.2809, 0.0833, 0.8786], ["O", 0.2569, 0.6633, 0.2283], ["O", 0.1163, 0.5097, 0.0419], ["Ti", 0.413, 0.7479, 0.9121], ["O", 0.6293, 0.0486, 0.4773], ["Ti", 0.4478, 0.8269, 0.6517], ["O", 0.1193, 0.2465, 0.9602], ["Sc", 0.2919, 0.5381, 0.0884], ["O", 0.4536, 0.522, 0.202], ["O", 0.0866, 0.0624, 0.4569], ["Sc", 0.5707, 0.7833, 0.1437], ["O", 0.9677, 0.1713, 0.7684], ["O", 0.8594, 0.1196, 0.5351], ["O", 0.7632, 0.5384, 0.9653], ["O", 0.4321, 0.6644, 0.7446], ["Sc", 0.174, 0.6642, 0.623], ["O", 0.0295, 0.6962, 0.5149], ["O", 0.8022, 0.8333, 0.4998], ["O", 0.8827, 0.2077, 0.2986], ["Ti", 0.5475, 0.3938, 0.2513], ["Sc", 0.7658, 0.728, 0.9424], ["O", 0.5978, 0.4802, 0.7895], ["Ti", 0.7544, 0.9982, 0.1306], ["O", 0.4153, 0.9602, 0.5358], ["Sc", 0.1206, 0.6831, 0.3545], ["O", 0.9796, 0.7124, 0.2354], ["O", 0.6694, 0.8831, 0.2741], ["Sc", 0.5, 0.0961, 0.1497], ["O", 0.1652, 0.0537, 0.6702], ["O", 0.2795, 0.3039, 0.7859], ["Sc", 0.0735, 0.3242, 0.7917], ["O", 0.6209, 0.3698, 0.1044], ["O", 0.1734, 0.5078, 0.7288], ["O", 0.4636, 0.76, 0.2895], ["O", 0.564, 0.6885, 0.9681], ["O", 0.391, 0.8112, 0.0691], ["O", 0.7418, 0.7071, 0.1396], ["Sc", 0.7831, 0.2759, 0.153], ["O", 0.5562, 0.5087, 0.412], ["O", 0.2483, 0.8335, 0.6471], ["O", 0.6009, 0.872, 0.6556], ["O", 0.0813, 0.2876, 0.6027], ["O", 0.0586, 0.7307, 0.7573], ["Sc", 0.3971, 0.6118, 0.3689], ["Sc", 0.2783, 0.2334, 0.2672], ["Sc", 0.5542, 0.0417, 0.8645], ["Sc", 0.5439, 0.5574, 0.6221], ["O", 0.9564, 0.4565, 0.8201], ["O", 0.209, 0.3568, 0.3672], ["Sc", 0.0705, 0.5944, 0.8856], ["Ti", 0.7172, 0.4797, 0.4347], ["O", 0.9358, 0.9345, 0.6968], ["Sc", 0.5845, 0.4946, 0.9698], ["O", 0.2699, 0.3559, 0.13], ["Sc", 0.8784, 0.0461, 0.8769], ["O", 0.4667, 0.2515, 0.2836], ["O", 0.6391, 0.2903, 0.5209], ["O", 0.9502, 0.6904, 0.9937], ["Sc", 0.7503, 0.9788, 0.6115], ["Ti", 0.3046, 0.8461, 0.2208], ["O", 0.1102, 0.1656, 0.1917], ["Sc", 0.9976, 0.0826, 0.3031], ["O", 0.2388, 0.5848, 0.4684], ["O", 0.274, 0.6469, 0.92], ["O", 0.5086, 0.1748, 0.9785], ["O", 0.4772, 0.7159, 0.5191], ["O", 0.4112, 0.9772, 0.2762], ["O", 0.7989, 0.5895, 0.3455], ["Sc", 0.7362, 0.1864, 0.4091], ["O", 0.0474, 0.9609, 0.936], ["O", 0.7196, 0.0449, 0.7901], ["O", 0.7365, 0.5277, 0.5931], ["Sc", 0.5332, 0.8928, 0.4066], ["Sc", 0.9931, 0.8435, 0.0878], ["Sc", 0.5055, 0.1712, 0.5472], ["O", 0.3997, 0.4509, 0.613], ["O", 0.4724, 0.1345, 0.7238], ["O", 0.325, 0.1307, 0.1111], ["Ti", 0.0121, 0.1344, 0.6045], ["O", 0.8255, 0.8991, 0.9956], ["O", 0.3222, 0.1972, 0.5459], ["Sc", 0.7844, 0.5055, 0.7783]]}, "run_times": ["r²SCAN and HSE06 on the channel in our DFT code, 2 runs (3 to 12 atoms): 17 to 235 s each on 16 vCPUs (AMD EPYC, Intel Xeon).", "melt, quench and vibrations of the glass with PET-MAD, 6 runs (104 atoms): 1,713 to 5,032 s each on 4 vCPUs (AMD EPYC).", "r²SCAN relaxation of the glass in our DFT code, 6 runs (104 atoms): 136 to 363 s each on 16 vCPUs (AMD EPYC).", "levels of the glass in our DFT code, once with HSE06 and twice with dielectric-dependent PBE0, 6 runs (104 atoms): 237 to 515 s each on 16 vCPUs (AMD EPYC, Intel Xeon).", "melt and quench of the film with PET-MAD, 16 runs (155 atoms): 1,728 to 3,609 s each on 4 vCPUs (AMD EPYC).", "relaxation of the sheet on the film with PET-MAD and D3, 16 runs (191 atoms): 370 to 751 s each on 4 vCPUs (AMD EPYC, Intel Xeon).", "r²SCAN+rVV10 relaxation of the stack in our DFT code, 16 runs (191 atoms): 115 to 387 s each on 16 vCPUs (AMD EPYC, Intel Xeon)."]}